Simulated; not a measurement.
{"formula": "Sr3LaMn2W2O12", "space_group": "P1", "property": "dielectric response", "method": {"name": "r²SCAN+U (U = 1.7 eV on Mn and 3 eV on W) finite displacements for the vibrations and the Born charges, by forces and Berry phases, and HSE06 perturbation theory for the electronic permittivity, at 0 K, in its magnetic order", "program": "dft", "known_error": "In our tests of this method on magnetic insulators in which HSE06 gave a value, most of them with a U, the electronic permittivity was typically 5% from the measured one (12 crystals, whose mean errors reached 10%), and the static one typically 7% (15, many measured at room temperature, whose mean errors reached 21%), but no tested crystal had a moment on a 4d or 5d metal."}, "notes": ["Perturbation theory here doesn't take r²SCAN with spin, so the electronic permittivity is HSE06's, on the same structure.", "The indices and the reflectance, at normal incidence, hold well below the gap and above the vibrations, and the polarisability is by Clausius and Mossotti's relation. A single permittivity is a mean over directions, and the single index and the reflectance follow from the mean electronic permittivity. The principal indices are listed lowest first, and the birefringence is their spread.", "Tensors have x along a and y in the plane of a and b, and a Born tensor is that of the atom at its site's listed position, with a row for each direction of the field. An element's sites are numbered in the structure's order.", "The listed frequencies are harmonic, at Γ and transverse, with each degenerate set given once. Stability away from Γ wasn't calculated.", "The static permittivity is for a cell that keeps its shape, so it leaves out any part from a piezoelectric strain.", "The values leave out spin–orbit coupling.", "The remaining notes are on the crystal's structure and ground state.", "The gap in r²SCAN+U may be too narrow, but a U on Mo or W can also open a gap in a crystal that is really a metal.", "The magnetic orders were compared without spin–orbit coupling, which is strong on W, and can change which is lowest.", "r²SCAN+U can choose the wrong magnetic order, or give one to a crystal that really has none."], "caution": "Some of these results are doubtful; see the notes after them.", "values": {"static_permittivity": 26.1, "electronic_permittivity": 4.65, "ionic_permittivity": 21.5, "refractive_index": 2.16, "principal_refractive_indices": [2.127, 2.161, 2.181], "birefringence": 0.054, "reflectance_below_the_gap": 0.134, "electronic_polarisability_Å3_per_formula_unit": 34.2, "static_permittivity_tensor": [[24.3, -0.9, 0.2], [-0.9, 28.6, 2.7], [0.2, 2.7, 25.4]], "electronic_permittivity_tensor": [[4.63, -0.09, 0.04], [-0.09, 4.6, -0.02], [0.04, -0.02, 4.72]], "born_charges_e": [{"site": "Sr1", "mean": 2.55, "tensor": [[2.68, -0.14, 0.02], [-0.14, 2.58, -0.11], [-0.05, -0.1, 2.39]]}, {"site": "Sr2", "mean": 2.6, "tensor": [[2.63, -0.12, 0.09], [-0.15, 2.58, -0.01], [-0.08, -0.1, 2.57]]}, {"site": "Sr3", "mean": 2.54, "tensor": [[2.54, 0.08, 0.08], [0.15, 2.48, 0.05], [-0.02, 0.1, 2.62]]}, {"site": "La", "mean": 4.2, "tensor": [[4.39, 0.24, 0.22], [0.39, 4.13, 0.14], [-0.02, 0.3, 4.07]]}, {"site": "Mn1", "mean": 2.85, "tensor": [[2.84, 0.31, -0.22], [-0.19, 2.75, -0.01], [0.34, 0.07, 2.95]]}, {"site": "Mn2", "mean": 2.82, "tensor": [[2.7, -0.24, -0.33], [0.12, 2.97, -0.04], [0.25, -0.04, 2.78]]}, {"site": "W1", "mean": 5.91, "tensor": [[6.29, 0.79, -0.05], [0.87, 5.94, 0.16], [0.28, 0.24, 5.51]]}, {"site": "W2", "mean": 7.51, "tensor": [[7.16, -0.02, 0.05], [-0.21, 7.83, 0.23], [0.18, 0.03, 7.54]]}, {"site": "O1", "mean": -2.57, "tensor": [[-2.66, 0.04, 0.49], [0.06, -1.62, 0.06], [0.28, 0.04, -3.42]]}, {"site": "O2", "mean": -2.58, "tensor": [[-2.62, -1.06, -0.12], [-1.21, -3.35, -0.32], [-0.16, -0.27, -1.77]]}, {"site": "O3", "mean": -2.54, "tensor": [[-3.17, -1.16, -0.2], [-1.16, -2.7, -0.12], [-0.3, -0.13, -1.75]]}, {"site": "O4", "mean": -2.48, "tensor": [[-3.03, 0.87, 0], [0.79, -2.55, 0.15], [-0.1, 0.1, -1.87]]}, {"site": "O5", "mean": -2.6, "tensor": [[-2.52, 1.05, -0.21], [1.2, -3.36, 0.14], [-0.26, 0.19, -1.94]]}, {"site": "O6", "mean": -2.67, "tensor": [[-1.8, 0.01, 0.4], [-0.1, -2.2, -0.21], [0.31, -0.29, -4.0]]}, {"site": "O7", "mean": -2.55, "tensor": [[-1.78, -0.02, 0.45], [-0.05, -1.7, -0.16], [0.41, -0.15, -4.18]]}, {"site": "O8", "mean": -2.71, "tensor": [[-2.55, 1.0, -0.16], [1.11, -3.59, 0.6], [-0.14, 0.6, -2.0]]}, {"site": "O9", "mean": -2.56, "tensor": [[-3.18, 0.66, -0.47], [0.6, -2.55, -0.16], [-0.54, -0.15, -1.94]]}, {"site": "O10", "mean": -2.6, "tensor": [[-3.17, -1.13, -0.16], [-1.02, -2.79, -0.26], [-0.2, -0.23, -1.84]]}, {"site": "O11", "mean": -2.65, "tensor": [[-2.9, -1.08, -0.34], [-1.02, -3.15, -0.22], [-0.39, -0.29, -1.91]]}, {"site": "O12", "mean": -2.46, "tensor": [[-1.87, -0.08, 0.44], [-0.04, -1.69, 0.08], [0.23, 0.11, -3.81]]}], "infrared_active_frequencies_cm-1": [79, 88, 96, 100, 108, 112, 116, 125, 130, 131, 137, 141, 144, 148, 153, 159, 169, 176, 178, 188, 198, 209, 216, 220, 231, 236, 246, 251, 259, 263, 272, 283, 286, 302, 307, 320, 327, 359, 369, 377, 413, 416, 436, 441, 459, 519, 531, 552, 557, 561, 577, 579, 591, 598, 685, 758, 797], "permittivity_that_each_adds": [0.4, 0.4, 0.12, 0.35, 0.28, 0.13, 1.39, 0.46, 1.39, 0.49, 0.38, 0.86, 0.66, 0.44, 0.95, 0.06, 0.02, 1.23, 0.32, 1.01, 1.2, 0.76, 1.11, 0.03, 0.33, 0.07, 0.08, 0.06, 0.14, 0.05, 0.05, 0.33, 1.45, 0.08, 1.19, 0.73, 0.91, 0.01, 0.09, 0.02, 0.01, 0.02, 0.01, 0.0, 0.0, 0.11, 0.1, 0.1, 0.21, 0.27, 0.08, 0.27, 0.13, 0.12, 0.02, 0.0, 0.0], "other_optical_frequencies_cm-1": [], "highest_polar_longitudinal_frequency_cm-1": 797}, "structure": {"cell": {"a": 5.673, "b": 5.705, "c": 8.063, "alpha": 90.16, "beta": 89.86, "gamma": 90.68}, "sites": [["Sr", "1a", 0, 0, 0], ["Sr", "1a", 0.0194, 0.0764, 0.4974], ["Sr", "1a", 0.5084, 0.5668, 0.4946], ["La", "1a", 0.5083, 0.5009, 0.006], ["Mn", "1a", 0.0082, 0.5382, 0.7461], ["Mn", "1a", 0.5085, 0.0341, 0.2504], ["W", "1a", 0.0109, 0.5376, 0.2497], ["W", "1a", 0.5071, 0.0374, 0.7474], ["O", "1a", 0.0924, 0.5533, 0.0033], ["O", "1a", 0.2006, 0.8121, 0.2829], ["O", "1a", 0.2348, 0.8446, 0.7152], ["O", "1a", 0.2915, 0.3341, 0.2784], ["O", "1a", 0.3196, 0.3123, 0.7162], ["O", "1a", 0.4392, 0.0584, 0.9839], ["O", "1a", 0.5809, 0.0219, 0.5167], ["O", "1a", 0.6951, 0.7625, 0.7918], ["O", "1a", 0.7208, 0.7372, 0.2055], ["O", "1a", 0.7765, 0.2385, 0.7888], ["O", "1a", 0.8055, 0.2738, 0.204], ["O", "1a", 0.9426, 0.5202, 0.4909]], "relaxed_in": "r²SCAN+U (U = 1.7 eV on Mn and 3 eV on W)", "starting_structure": "a calculated one from the Materials Project"}, "ground_state": {"method": "r²SCAN+U", "program": "dft", "energy_above_hull_meV_per_atom": 12, "magnetic_order": "antiferromagnetic"}, "notes_on_the_results": {"notes": ["Of the 21.5 that the ions add to the mean permittivity, 1.45 comes from the vibration at 286 cm⁻¹ (kinetic energy 54% O, 33% W and 11% Mn). The lowest vibration that adds 0.1 or more is at 79 cm⁻¹ (43% W, 28% Sr, 15% La and 13% O), and adds 0.40. The polar vibrations' mean frequency, weighted by what each adds and taken over inverse squares, is 162 cm⁻¹.", "The lowest optical vibration's kinetic energy is 43% W, 28% Sr, 15% La and 13% O, and the highest one's 100% O.", "Where the gap without exact exchange is narrow or closed, as it is here, HSE06's electronic permittivity can be far off.", "For comparison, the crystal was relaxed again and calculated wholly in PBEsol, with a U of 3.9 eV on Mn and 6.2 eV on W. Its volume there is 0.8% smaller. Its gap on the k-mesh is then 1.88 eV. That gives a mean electronic permittivity of 4.95 and a static one of 26.0, with the lowest vibration at 77 cm⁻¹. That relaxation, and any run in PBEsol with phonons or Berry phases, count in this record's times, but not in its values.", "The remaining notes are on the crystal's structure and ground state.", "The lowest calculated mixture of competing phases rests on the fitted energy of W, with which that metal's compounds are usually off by 0.1 eV for each of its atoms, and seldom by over 0.3. Alloys and other metal-rich compounds of W are left out in r²SCAN+U, and one of them might lower the mixture."]}, "run_times": {"this_property": ["r²SCAN+U finite-difference Γ-point phonons with their ground state (40 atoms, 48 k-points, spin-polarised): 3.1 h on 16 vCPUs (AMD EPYC).", "r²SCAN+U single point with Berry-phase polarisation, 121 runs (40 atoms, 5×5×5 k-mesh, spin-polarised): 2.4 to 8.2 min each on 16 vCPUs, summing to 7.6 h.", "HSE06 single point (40 atoms, 16 k-points, spin-polarised): 30 min on 16 vCPUs (AMD EPYC).", "HSE06 DFPT permittivity and Born charges with their ground state (40 atoms, 16 k-points, further k-points of its own for the field's response, spin-polarised): 26 min on 32 vCPUs (Intel Xeon).", "PBEsol+U single point, 3 runs (40 atoms, spin-polarised): from 22 s (16 k-points) to 67 s (90 k-points) on 16 vCPUs (AMD EPYC), summing to 1.9 min.", "PBEsol+U search for the lowest filling of the orbitals (40 atoms, 8 k-points, spin-polarised, light settings): 1.9 min on 16 vCPUs (AMD EPYC).", "PBEsol+U relaxation (40 atoms, 16 k-points, spin-polarised, 8 steps): 42 s on 16 vCPUs (AMD EPYC).", "PBEsol+U single point with band energies, 2 runs (40 atoms, 90 k-points, spin-polarised): 3.0 min (bands at 79 k-points) and 3.8 min (bands at 36 k-points) on 16 vCPUs.", "PBEsol+U DFPT Γ-point phonons, permittivity and Born charges with their ground state (40 atoms, 36 k-points, further k-points of its own for the field's response, spin-polarised): 43 min on 16 vCPUs (AMD EPYC).", "Together these used 208 vCPU-hours."]}}